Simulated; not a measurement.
{"fragment": "H", "formula": "H", "covered_by": "H*, 30 in the cell, or 16.4 a nm²", "face": "θ-CuAl₂(001)", "about": "Part of a network of reactions for the thermal atomic layer deposition of CuAl2 on itself. The slab was cut from the crystal at rev-vdW-DF2's lattice (a = 6.044, c = 4.870 Å), and is 7.1 Å thick, with its lowest 55% of atoms held and Al outermost. In rev-vdW-DF2 it had the lowest surface energy of 29 endings of 9 low-index faces that aren't polar, each in its smallest cell, at chemical potentials midway between those of the film's equilibria with its two neighbouring solids. In rev-vdW-DF2's tests of this slab with Cl, CO and an adatom, a finer k-mesh than the energies' moved an energy of adsorption by up to 0.07 eV (5.8%), a wider cell (where the site was the same) by 0.02 eV (1.8%), and more held layers by 0.10 eV (8.0%), where the percentages are of those energies' mean size. The film is taken to be this form of the crystal, though it may grow in another, or be amorphous.", "method": "Plane-wave PAW DFT in our DFT code. rev-vdW-DF2 made the structures and vibrations, from starts that learned potentials proposed, and r²SCAN+rVV10, optB88-vdW and RPBE are single points on those structures. optB88-vdW is close kin to rev-vdW-DF2, so their agreement shows little. RPBE has no dispersion, so it binds large fragments too weakly, to the slab and to each other. A star marks what is adsorbed. Energies are electronic, with no zero-point energy unless they say so. PET-MAD ran with D3 dispersion. The slab is Al80Cu30, with its lowest 60 atoms held, in a cell of 1.83 nm² by 22.5 Å, with a dipole correction. Its k-mesh is 2×2 shifted for structures and 3×3 for energies, which are extrapolated from a Gaussian smearing of 0.2 eV. Each energy had a search for lower electronic states. rev-vdW-DF2's also tested for a magnet, and the other methods have spin only where it found one. In a bond or a structure the slab's atoms are marked (s) and the layer's (l), and z is from the slab's highest atom under the layer alone. Atoms count as bonded within 1.22 times the sum of their covalent radii plus 0.1 Å, and hollows of different stacking aren't told apart. Wavenumbers are with the slab held still, so by the reduced mass the stretch of a bond to one of its atoms is too low, by up to about half where that atom is much the lighter. The layer is held still too, so the stretch of a heavy atom's bond to one of its light atoms can be several times too low. The layer's copies are spectators, and whatever the equation names is added to them. Every structure has that same count, which stay whole on the slab but are arranged anew, and its energy is taken against the layer alone, as its own search arranged it, which needn't be the lowest way. What is added can squeeze the spectators into the rest of a small cell, which can cost more than on a wide face at this coverage. Only a metal atom that is added, bare or in a complex, may bond to spectators, and not if one of its ligands is their like. Any other bond to one counts as another species, and so as another step. Whether such a layer would form, or last at a process's temperature, isn't tested here.", "the_layer_alone_in_rev-vdW-DF2": {"copies_by_their_bonds": {"H to 1 Al": 14, "H to 2 Al": 14, "H to 1 Al and 1 Cu": 2}, "copies_under_a_slab_atom": 4, "it_rebuilds_the_face": "It moves atoms of the slab by up to about 1.4 Å."}, "known_errors": ["Against 9 binding energies of H, O and small molecules on Ru, Rh and Ir, derived from measurements, the mean absolute error was 0.33 eV (29% of the mean size) in rev-vdW-DF2, 0.49 (43%) in r²SCAN+rVV10, 0.33 (29%) in optB88-vdW and 0.29 (25%) in RPBE. In rev-vdW-DF2, all of them were too strong. RPBE's error is mostly that of NH₃ and two alkanes, which it binds too weakly or not at all. In rev-vdW-DF2, 7 differences between them of over 0.2 eV (0.61 on average) were 25% off, and 100% had the right sign. So rev-vdW-DF2 missed our pass mark (0.2 eV and 25%, with differences under 50% off and 85% right in sign). Trends between faces are barely tested. No measured case had a halogen, a precursor or a large ligand, or was on Mo or a compound.", "That check is of clean faces. Among spectators only two values were checked, water's binding among O on Ru and CO's barrier to burning among O on Rh (with 0.44 of a layer, against the measured 0.5), and the mean absolute error was 0.18 eV (20% of the mean size) in rev-vdW-DF2, 0.33 (37%) in r²SCAN+rVV10, 0.18 (21%) in optB88-vdW and 0.27 (30%) in RPBE. These are too few for a pass.", "A lower arrangement may exist. A fragment that is no step's reactant has seldom had such a start.", "Of 161 random states and tops on covered faces, a search twice as long from another seed found one lower by over 0.1 eV for 29 (18%), by 1.12 eV at most, and only a higher one for 25. It found one for 1 of the 2 that had none.", "In 14 random cases with no spin in the narrower cells, VASP's r²SCAN+rVV10 gave the saddles' heights over their two ends within 0.008 eV of this program's on average (1.0% of their mean size), and 0.04 eV at worst."], "search": "The learned potential PET-MAD relaxed 122 starts, and then 64 changes to the lowest. Some were set aside, as a spectator rose out of contact with the slab (5 starts); one of the slab's atoms left its site (1 start); it bonded to a spectator (1 start). Another learned potential relaxed the lowest again. DFT relaxed 4 of the proposed structures.", "reaction": "0.5 H2(g) → H*", "its_energy_eV": {"covered": {"rev-vdW-DF2": -0.06, "r²SCAN+rVV10": -0.35, "optB88-vdW": -0.12, "RPBE": 0.08, "range": "0.43 eV, 282% of their mean size (0.29 eV without RPBE)", "signs": "differ, but only by RPBE's"}, "clean": {"rev-vdW-DF2": -0.09, "r²SCAN+rVV10": -0.07, "optB88-vdW": -0.14, "RPBE": -0.03}}, "rise_from_the_clean_face_eV": {"rev-vdW-DF2": 0.04, "r²SCAN+rVV10": -0.28, "optB88-vdW": 0.02, "RPBE": 0.11, "range": "0.39 eV, 347% of their mean size (0.32 eV without RPBE)", "signs": "differ"}, "in_rev-vdW-DF2": {"bonded": "H to 1 Al and 1 Cu", "bonded_on_the_clean_face": "H to 1 Al", "bonds_to_the_slab_Å": {"H1–Cu(s)": [1.58], "H1–Al(s)": [1.8]}, "bader_charge_e": -0.55, "work_function_eV": {"the_layer_alone": 5.38, "with_it": 5.1}, "wavenumbers_cm-1": "402 977 1522", "to_the_nearest_spectators_Å": ["H1–H(l) 2.42", "H1–H(l) 2.59", "H1–H(l) 2.64"], "structure_Å": "H1 0.00 0.00 -0.68; Cu(s) -0.80 -0.08 -2.05; Al(s) -1.07 1.23 0.11; H(l) 1.97 1.26 -0.04; H(l) 0.53 -2.53 -0.50; H(l) -0.23 1.62 1.39"}, "notes": ["Some of the clean face's values are from a cell of another width."], "notes_on_the_results": {"doubts": ["H*, with the layer, moves an atom of the slab by about 1.59 Å, so it doesn't simply lie on the face as that was cut."]}, "run_times": ["a search for a fragment's layers with the learned potential PET-MAD (153 atoms): 3,264 s on 16 vCPUs (AMD EPYC).", "anneals by molecular dynamics, and relaxations with a learned potential, and not DFT (140 atoms): 100 s on one shared H100.", "relaxations with a learned potential, and not DFT, 2 runs (140 to 141 atoms): 1 to 2 s each on one shared H100.", "rev-vdW-DF2 relaxation of a slab in our DFT code, 9 runs (140 to 141 atoms): 72 to 332 s each on 16 vCPUs (AMD EPYC, Intel Xeon).", "rev-vdW-DF2 single point on a slab in our DFT code, with a search for lower electronic states, 4 runs (140 to 141 atoms): 30 to 618 s each on 16 vCPUs (AMD EPYC, Intel Xeon).", "a search for a fragment's poses with the learned potential PET-MAD (111 atoms): 78 s on 16 vCPUs (AMD EPYC).", "a search for a fragment's poses among spectators with the learned potential PET-MAD (141 atoms): 1,110 s on 16 vCPUs (Intel Xeon).", "r²SCAN+rVV10 single point on a slab in our DFT code, with a search for lower electronic states, 2 runs (140 to 141 atoms): 183 to 439 s each on 16 vCPUs (AMD EPYC, Intel Xeon).", "optB88-vdW single point on a slab in our DFT code, with a search for lower electronic states, 2 runs (140 to 141 atoms): 57 to 61 s each on 16 vCPUs (AMD EPYC).", "RPBE single point on a slab in our DFT code, with a search for lower electronic states, 2 runs (140 to 141 atoms): 50 to 155 s each on 16 vCPUs (AMD EPYC, Intel Xeon).", "rev-vdW-DF2 force constants of an adsorbate by finite differences in our DFT code (141 atoms): 188 s on 16 vCPUs (Intel Xeon)."]}